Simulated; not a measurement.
{"formula": "RuGe2", "space_group": "C2/m", "property": "electric field gradients and quadrupole couplings", "method": {"name": "r²SCAN", "program": "dft", "known_error": "In our tests on 74 crystals, 83 quadrupole couplings of various elements lay typically 10% from the measured ones, and within 25% four times in five, though small ones can be far off."}, "notes": ["The gradients are for atoms at rest. Vzz is the tensor's principal value of largest size. A coupling is the size of eQVzz/h, for the isotope's tabulated quadrupole moment Q (Stone, IAEA, INDC(NDS)-0833, 2021). A site's number counts its element's sites in the structure's order.", "The remaining notes are on the crystal's structure and ground state.", "In an intermetallic compound, boride, carbide or silicide of a transition metal, the gap in r²SCAN can be too wide as well as too narrow."], "structure": {"cell": {"a": 8.765, "b": 3.176, "c": 7.358, "beta": 109.95}, "sites": [["Ru", "4i", 0.1424, 0, 0.2077], ["Ge", "4i", 0.1545, 0, 0.8591], ["Ge", "4i", 0.3778, 0, 0.5407]], "relaxed_in": "r²SCAN", "starting_structure": "a calculated one from the Alexandria database"}, "values": {"sites": {"Ru": {"Vzz_1e21_V_per_m2": 8.2, "asymmetry": 0.77, "isotope": "101Ru", "quadrupole_coupling_size_MHz": 91.2, "highest_NQR_line_MHz": 25.1}, "Ge1": {"Vzz_1e21_V_per_m2": -17.3, "asymmetry": 0.05, "Vzz_axis": "at 26° to its shortest bond (to Ru)", "isotope": "73Ge", "quadrupole_coupling_size_MHz": 81.8, "highest_NQR_line_MHz": 13.6}, "Ge2": {"Vzz_1e21_V_per_m2": -9.84, "asymmetry": 0.65, "Vzz_axis": "at 49° to its shortest bond (to Ge)", "isotope": "73Ge", "quadrupole_coupling_size_MHz": 46.6, "highest_NQR_line_MHz": 7.5}}}, "ground_state": {"method": "r²SCAN", "program": "dft", "energy_above_hull_meV_per_atom": 86, "magnetic_order": "none"}, "notes_on_the_results": {"notes": ["By Löwdin's projections, Ge1's p orbital along the axis of Vzz holds 1.07 electrons, and the two across it 0.76 each on average; Ge2's p orbital along the axis of Vzz holds 0.98 electrons, and the two across it 0.82 each on average. These counts move charge from anions to cations, so they compare only between sites with like neighbours, and to about 0.03 electron. In our tests such counts followed large changes of a gradient, but not always those of about 10%.", "The remaining notes are on the crystal's structure and ground state.", "Another structure of this formula, one built by analogy with a form of OsGe₂, in space group C2/m too but with its atoms arranged differently, lies 40 meV per atom below the crystal."]}, "run_times": {"this_property": ["r²SCAN single point with electric field gradients (6 atoms, 400 k-points): 14 s on 4 vCPUs (AMD EPYC).", "r²SCAN single point (6 atoms, 400 k-points): 19 s on 4 vCPUs (AMD EPYC).", "Together these used 2.2 vCPU-minutes."]}}